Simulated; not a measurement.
{"formula": "Mn2(HPO3)F2", "space_group": "Pnma", "property": "band gap", "method": {"name": "HSE06, without phonons or spin–orbit coupling", "program": "dft", "known_error": "We have no test on such salts of divalent manganese, and in our tests on ten ionic halides without moments, to which it gave 4 to 6 eV, HSE06 was 1.1 to 2.6 eV narrower than the measured band gap."}, "notes": ["Excitations within a partly filled d shell can absorb light far below this gap.", "Coordinates of k are in the reciprocal axes of the conventional cell.", "The remaining notes are on the crystal's structure and ground state.", "r²SCAN+U can choose the wrong magnetic order, or give one to a crystal that really has none."], "structure": {"cell": {"a": 7.586, "b": 10.234, "c": 5.53}, "sites": [["Mn", "8d", 0.0978, 0.0616, 0.2508], ["H", "4c", 0.2632, 0.25, 0.6865], ["P", "4c", 0.3356, 0.25, 0.9179], ["O", "4c", 0.1819, 0.25, 0.1012], ["O", "8d", 0.0518, 0.6265, 0.4419], ["F", "8d", 0.1547, 0.5453, 0.9277]], "relaxed_in": "r²SCAN+U (U = 1.7 eV on Mn)", "starting_structure": "a measured one from the Crystallography Open Database"}, "values": {"band_gap_eV": 5.88, "gap_type": "indirect", "valence_top_at": "zone-boundary point k = (0.5, 0.5, 0)", "conduction_bottom_at": "Γ", "least_direct_gap_eV": 5.92, "least_direct_gap_at": "Γ", "sizes_of_the_largest_moments_within_atomic_spheres_μB": {"Mn": 4.27}}, "ground_state": {"method": "r²SCAN+U", "program": "dft", "energy_above_hull_meV_per_atom": 0, "band_gap_eV": 4.8, "magnetic_order": "antiferromagnetic"}, "run_times": {"this_property": ["HSE06 single point with band energies (36 atoms, 18 k-points, bands at 7 k-points, spin-polarised): 1.7 min on 16 vCPUs (AMD EPYC)."]}}